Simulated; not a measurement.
{"formula": "NdFeO3", "space_group": "Pnma", "property": "Bader charges", "method": {"name": "r²SCAN+U (U = 2.5 eV on Fe), with Bader's analysis of the density", "program": "our DFT code", "known_error": "In our tests on ten compounds of lanthanides with 4f in the core, our DFT code's charge on the lanthanide was 0.03 to 0.08 e higher than VASP's, and no other element's differed by more."}, "notes": ["A Bader charge is not an oxidation state: in a salt it's usually smaller, and in an alloy it also counts how the atoms share the space.", "Our own script averages the atoms' charges, and gives any maximum of the density on a bond between two like atoms of a non-metal or metalloid to those atoms.", "The remaining notes are on the crystal's structure and ground state.", "Nd is calculated as trivalent, with its 4f electrons held in the core, so their moment and levels are left out. Its PAW file is pslibrary's, regenerated with an added f projector that was set by agreement with VASP.", "In our tests on oxides, the gap in r²SCAN with a U missed measured ones by 0.5 eV on average, and was about as often too wide as too narrow.", "r²SCAN+U can choose the wrong magnetic order, or give one to a crystal that really has none."], "values": {"mean_charges_e": {"Nd": 2.21, "Fe": 1.89, "O": -1.36}, "mean_basin_volumes_Å3": {"Nd": 15.8, "Fe": 7.3, "O": 12.2}}, "structure": {"cell": {"a": 5.62, "b": 7.786, "c": 5.458}, "sites": [["Nd", "4c", 0.0526, 0.25, 0.4872], ["Fe", "4a", 0, 0, 0], ["O", "4c", 0.4758, 0.25, 0.5879], ["O", "8d", 0.2065, 0.5468, 0.7064]], "relaxed_in": "r²SCAN+U (U = 2.5 eV on Fe)", "starting_structure": "a measured one from the Crystallography Open Database"}, "ground_state": {"method": "r²SCAN+U", "program": "our DFT code", "energy_above_hull_meV_per_atom": 0, "magnetic_order_without_4f_moments": "antiferromagnetic"}, "run_times": {"this_property": ["Our DFT code, r²SCAN+U single point with Bader charges (20 atoms, 180 k-points, spin-polarised): 32 s on 16 vCPUs (AMD EPYC)."]}}